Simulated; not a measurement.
{"material": "amorphous Ta₆₅La₃₅ oxide", "nominal_atomic_percent": {"La": 11.11, "O": 68.25, "Ta": 20.63}, "how_its_cells_were_made": "The learned potential PET-MAD-S 1.6 cooled 6 melts of about 101 atoms (starting temperature 4000 to 4500 K) at 88 to 99 K/ps, with its pressure corrected to DFT's, to 45% of their starting temperature, and then to 300 K in a few ps. VASP, in r²SCAN+rVV10 without spin, then relaxed each glass's atoms and volume at 0 K. Springs kept the hot anions from pairing. So fast a quench leaves more disorder than a real glass has, and the composition may really crystallise or unmix.", "cell": "Number 6 of 6. One cell's values scatter about the glass's.", "atoms_in_the_cell": {"La": 11, "O": 69, "Ta": 21}, "structure": {"method": "A learned potential's quench, last relaxed in r²SCAN+rVV10 by our DFT code.", "cubic_cell_side_angstrom": 11.554, "positions_angstrom": {"La": [[0.15, 1.54, 8.58], [7.6, 8.87, 0.71], [1.41, 0.84, 0.98], [2.69, 6.09, 4.69], [4.49, 7.15, 10.28], [5.69, 9.13, 7.1], [8.98, 7.6, 4.7], [2.29, 9.62, 3.88], [8.86, 2.63, 4.28], [0.18, 8.86, 6.68], [6.31, 1.73, 7.47]], "O": [[9.67, 4.45, 10.94], [9.98, 0.11, 4.14], [9.82, 9.18, 11.21], [5.76, 9.35, 10.61], [8.45, 1.92, 1.78], [10.58, 6.62, 6.56], [1.71, 1.62, 6.1], [9.34, 9.5, 6.48], [0.5, 10.97, 10.55], [5.43, 7.05, 8.13], [8.5, 1.24, 6.5], [3.58, 9.14, 9.17], [11.13, 2.46, 4.7], [1.88, 11.04, 8.27], [4.58, 7.74, 5.46], [8.25, 11.33, 11.44], [6.93, 8.9, 4.99], [11.12, 9.1, 4.28], [6.52, 2.03, 4.94], [5.11, 2.62, 9.39], [0.59, 9.34, 1.85], [4.16, 1.64, 6.58], [7.47, 4.89, 0.9], [3.26, 11.18, 1.78], [0.84, 0.05, 3.3], [2.15, 2.84, 2.03], [6.31, 5.28, 9.75], [10.69, 1.72, 10.91], [8.19, 7.14, 10.79], [7.22, 10.89, 7.85], [4.62, 11.37, 8.27], [3.92, 3.66, 4.85], [4.79, 6.31, 3.39], [1.58, 4.47, 6.03], [2.44, 2.73, 11.02], [6.25, 4.1, 6.99], [4.43, 4.48, 1.57], [7.81, 2.42, 10.97], [4.79, 9.55, 3.18], [0.65, 8.57, 8.92], [1.45, 5.52, 0.96], [7.59, 6.68, 6.45], [9.78, 11.37, 9.04], [9.01, 9.32, 2.61], [5.67, 6.94, 0.71], [10.93, 0.23, 6.72], [10.67, 3.44, 1.75], [2.07, 8.25, 11.24], [0.75, 5.38, 3.61], [4.3, 0.9, 4.0], [1.54, 10.83, 5.69], [2.42, 7.55, 2.58], [8.55, 5.28, 8.61], [11.08, 3.75, 8.1], [2.3, 2.44, 8.37], [4.03, 10.37, 5.91], [10.93, 6.92, 1.53], [5.61, 0.63, 11.0], [3.48, 5.01, 10.62], [9.09, 4.13, 6.02], [7.1, 7.11, 2.94], [5.61, 1.73, 2.02], [3.64, 4.45, 7.79], [6.48, 4.06, 3.28], [10.63, 11.43, 1.24], [3.03, 11.06, 10.84], [1.83, 7.99, 5.45], [6.58, 10.98, 1.74], [9.49, 5.43, 3.51]], "Ta": [[10.55, 10.28, 2.91], [10.11, 10.92, 10.98], [1.17, 7.64, 1.25], [7.96, 5.38, 10.68], [9.0, 11.15, 7.28], [4.69, 10.81, 10.08], [6.72, 5.67, 7.74], [3.55, 3.47, 9.45], [2.71, 4.12, 0.84], [5.62, 8.04, 3.98], [10.96, 5.24, 2.45], [1.81, 9.67, 9.77], [0.16, 0.77, 5.0], [7.07, 1.09, 0.65], [6.01, 5.62, 2.04], [9.99, 5.0, 7.3], [5.27, 2.72, 3.84], [4.86, 11.42, 2.56], [9.54, 2.82, 0.3], [2.81, 3.26, 6.49], [3.03, 0.06, 6.8]]}}, "density": {"method": "The volume that VASP's r²SCAN+rVV10 gave after the learned potential's quench.", "known_error": "It was 4% from the measured density (root mean square) in 45 oxide glasses and dense films.", "g_per_cm3": 6.92}, "thermal_conductivity": {"method": "Calculated by the harmonic theory of Allen and Feldman, in r²SCAN+rVV10 without spin, by our plane-wave PAW DFT code. That relaxed the cell's atoms again at its volume, to 0.003 eV/Å, and found its force constants by perturbation theory, at 500 eV and Γ. They were interpolated to 4×4×4 wavevectors, with the long-ranged forces of the Born charges. A mode's diffusivity sums its couplings to the others by the heat flux, and we gave that sum's delta function a Gaussian's standard deviation of 0.95 meV, which is four spacings of the lower half of the modes. The modes have Bose–Einstein statistics, and the structure is frozen at every temperature. Anharmonicity, the long free paths of sound waves, any electrons' heat and a film's interfaces are left out.", "known_error": "It usually reads low, and it failed its check on films. For about 55 bulk oxide glasses at room temperature, it gave a median 0.8 of the measured value, and 0.65 to 1.1 for eight in ten. About a quarter of those were measured as diffusivities, which we multiplied by our own heat capacities. For 19 oxide and nitride films the median was 0.8 too, but that range was 0.5 to 1.6, and it predicted the changes between one laboratory's films no better than assuming none. In–Zn and In–Ga–Zn oxides read 0.45 to 0.75, and no oxide of Hf or Zr could be checked. Other temperatures are nearly unchecked, and the cold values can be much lower still, as Si₃N₄'s was at 100 K.", "cautions": ["Some of these results are doubtful; see the notes after them."], "at_300_k_w_per_m_k": 0.603, "along_x_y_and_z_at_300_k_w_per_m_k": [0.603, 0.576, 0.631], "by_temperature_w_per_m_k": {"100 K": 0.348, "150 K": 0.446, "200 K": 0.515, "250 K": 0.566, "300 K": 0.603, "400 K": 0.653, "500 K": 0.681, "600 K": 0.698}, "notes_on_the_results": {"cautions": ["In this cell, some interpolated modes away from Γ are imaginary, and are left out."]}}, "dielectric_response": {"method": "Perturbation theory in r²SCAN+rVV10 by our DFT code, on a shifted 2×2×2 mesh, with the ions' part from the harmonic modes at Γ. One soft mode can dominate that part in a cell.", "known_error": "These weren't themselves checked against measurements. In 356 oxide cells both constants were a median 2% above those of a method in VASP, whose static constant erred by about 25% against measured oxides. That one was 1.6 to 1.8 times too high for five of nine films with much La or Zr, and only 0.4 to 0.6 of the four highest measured constants, those of Nb₂O₅, SrTa₂O₆, LaLuO₃ and a bismuth borate.", "electronic_dielectric_constant": 3.9, "static_dielectric_constant": 19.9, "mean_born_charges_e": {"La": 4.41, "O": -2.33, "Ta": 5.33}}, "run_times": ["r²SCAN+rVV10 relaxation, perturbation theory with a field and Allen–Feldman sums in our DFT code (101 atoms): 789 s on 16 vCPUs (Intel Xeon)."]}